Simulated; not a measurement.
{"formula": "AgGaO2", "space_group": "R-3m", "property": "relaxed structure and ground state", "method": {"name": "r²SCANh", "program": "dft", "in_general": "The crystal is relaxed with density functional theory in a plane-wave PAW code, using r²SCANh, a hybrid of r²SCAN with a tenth of exact exchange, with spin. DFT starts from a learned potential's guess (PET-MAD or PET-OMat) where that lies near the starting structure, and from the starting structure too where the guess goes far. A few collinear magnetic orders are tried wherever a moment survives, and the relaxation keeps the starting symmetry unless such an order lowers it. All this is at 0 K, for perfectly ordered crystals, without zero-point energy, spin–orbit coupling, a Hubbard U or long-range dispersion forces. Here r²SCAN relaxes each crystal first and searches its magnetic orders. r²SCANh then relaxes it again on a coarser k-mesh, and its energy is corrected to the usual mesh by the change that r²SCAN shows between the two. That leaves an error of about 2 meV per atom in an insulator, and up to 20 in a metal. Where both functionals give a crystal no moments and a gap of over 0.15 eV, and r²SCAN shows that the coarser mesh displaces its structure, that is corrected in the same way."}, "structure": {"cell": {"a": 2.977, "c": 18.568}, "sites": [["Ag", "3a", 0, 0, 0], ["Ga", "3b", 0, 0, 0.5], ["O", "6c", 0, 0, 0.1129]], "relaxed_in": "r²SCANh", "starting_structure": "a calculated one from the Open Quantum Materials Database", "before_relaxation": {"space_group": "R-3m", "cell": {"a": 2.991, "c": 18.741}, "sites": [["Ag", "3a", 0, 0, 0], ["Ga", "3b", 0, 0, 0.5], ["O", "6c", 0, 0, 0.1125]]}}, "values": {"volume_Å3_per_atom": 11.88, "density_g_per_cm3": 7.32, "formation_energy_eV_per_atom": -1.431, "band_gap_eV": 1.89, "least_direct_gap_eV": 3.23, "magnetic_order": "none"}, "notes_on_the_results": {"notes": ["Relaxed AgGaO₂: space group R-3m, 4 atoms in the primitive cell, 11.88 Å³ per atom, 7.32 g/cm³", "Neighbours: Ag has 2 O at 2.10 Å (180° apart) and 6 Ag at 2.98 Å. Ga has 6 O at 1.99 Å [GaO₆ octahedron, angles 83 to 97°]. O has 3 Ga at 1.99 Å and 1 Ag at 2.10 Å. The shortest Ga–Ga distance is 2.98 Å and Ag–Ga 3.54 Å.", "Formation energy: −1.431 eV per atom, from fcc Ag (space group Fm-3m), α-Ga (space group Cmce) and O₂ molecules.", "Magnetism: no moments. No lower state with moments came from a search in r²SCAN.", "r²SCAN had relaxed the crystal to 11.97 Å³ per atom.", "Band gap (r²SCANh): 1.89 eV, indirect, from the zone-boundary point k = (0, 0.5, 1) to Γ. The least direct gap is 3.23 eV, at Γ. On this structure r²SCAN's gap is 1.13 eV, and its least direct gap is 2.37 eV. Here k is in the reciprocal axes of the conventional cell."]}, "run_times": {"this_calculation": ["r²SCAN single point, 7 runs: from 3 s (4 atoms, 200 k-points, light settings) to 11 s (4 atoms, 800 k-points) on 4 vCPUs, summing to 38 s.", "r²SCAN relaxation (4 atoms, 256 k-points, 6 steps): 5 s on 4 vCPUs (Intel Xeon 6975P-C).", "r²SCANh relaxation (4 atoms, 100 k-points, 5 steps): 8 s on 16 vCPUs (AMD EPYC).", "r²SCAN single point with band energies, 2 runs (4 atoms, 256 k-points): 5 s (bands at 21 k-points) and 13 s (bands at 150 k-points) on 4 vCPUs.", "r²SCANh single point (4 atoms, 432 k-points): 6 s on 16 vCPUs (Intel Xeon).", "Together these used 7.8 vCPU-minutes."]}}